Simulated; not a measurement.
{"formula": "MgFeAl4", "space_group": "Pmma", "property": "magnetic ordering temperature, exchange couplings and magnons", "method": {"name": "r²SCAN linear response, with a classical Monte Carlo", "program": "The DFT code and UppASD 6.0.2"}, "notes": ["The spins are turned slightly, with all the electrons free to relax, and the energy is mapped on E = −Σ J e·e over pairs of unit vectors, so a positive J favours parallel spins.", "The Curie–Weiss temperature is much rougher than an ordering temperature, and can have the wrong sign where couplings compete.", "A coupling's neighbours are the number of such pairs that an atom of its first site has, on average.", "The remaining notes are on the crystal's structure and ground state.", "r²SCAN puts the magnetic metals Cr, Fe and Co too low in energy beside many of their compounds, so one that has been made can seem unstable, most of all where that element is among its competing phases.", "r²SCAN can give a metal moments that are too large, or that the real one lacks, and can choose the wrong order."], "caution": "Some of these results are doubtful; see the notes after them.", "values": {"curie_temperature_K": 162, "mean_field_temperature_K": 328, "curie_weiss_temperature_K": 328, "model_keeps_the_order": true, "magnon_bandwidth_meV": 387, "mean_spins_with_what_they_induce_μB": {"Fe": 0.95}, "chief_couplings": [{"pair": "Fe–Fe", "distance_Å": 3.37, "neighbours": 2, "J_meV": 34.4}, {"pair": "Fe–Fe", "distance_Å": 4.82, "neighbours": 2, "J_meV": 9.2}, {"pair": "Fe–Fe", "distance_Å": 5.88, "neighbours": 4, "J_meV": -2.1}, {"pair": "Fe–Fe", "distance_Å": 6.03, "neighbours": 2, "J_meV": 6.5}, {"pair": "Fe–Fe", "distance_Å": 6.91, "neighbours": 4, "J_meV": -2.2}, {"pair": "Fe–Fe", "distance_Å": 8.28, "neighbours": 4, "J_meV": -2.5}]}, "structure": {"cell": {"a": 8.218, "b": 3.367, "c": 6.94}, "sites": [["Mg", "2e", 0.25, 0, 0.4254], ["Fe", "2e", 0.25, 0, 0.8184], ["Al", "2a", 0, 0, 0], ["Al", "2f", 0.25, 0.5, 0.0764], ["Al", "4j", 0.0559, 0.5, 0.6892]], "relaxed_in": "r²SCAN", "starting_structure": "a calculated one from the Alexandria database"}, "ground_state": {"method": "r²SCAN", "program": "dft", "energy_above_hull_meV_per_atom": 57, "magnetic_order": "ferromagnetic"}, "notes_on_the_results": {"notes": ["In this calculation it is a metal.", "All of one atom's couplings add up to: Fe +84.8 meV. The model fades them out between 12 and 24 Å, and each sum is of the faded ones, though the chief couplings are given whole.", "In the model this order is stable against every small turn, so no spiral, canting or other order lies lower.", "Moments this small change their size as they turn, which the model leaves out, so the temperatures may be wrong by a factor of two or more. Couplings that oppose this order cancel 34% of those that favour it. The Monte Carlo's figure is sensitive to errors in that share.", "The magnons are from linear spin-wave theory without anisotropy, and the stiffness D of ħω = Dq² is 284 meV Å², the geometric mean of three principal values that run from 130 to 760. That is an exchange stiffness A of 1.1 pJ/m. But the long waves depend too much on distant couplings for that to be given as a value. The higher magnons would be broadened by the electrons' spin flips. The model holds these small moments at a fixed size, so its magnons may be far off.", "The response is on a k-mesh of 500 points, with a smearing of 0.1 eV.", "A metal's distant couplings converge slowly. In our test on 142 metals of up to 16 atoms, by the force theorem, a k-mesh 1.5 times as fine, with the couplings faded out by 36 Å, changed the mean-field temperature by a median 1%. It changed those stiffnesses and magnon speeds that we would give as values by a median 3%, and one in ten by over 14%, and it reversed the order's stability against small turns in 9 of the metals."]}, "run_times": {"this_property": ["r²SCAN single point (12 atoms, 72 k-points, spin-polarised, light settings): 11 s on 4 vCPUs (Intel Xeon).", "r²SCAN single point with exchange couplings (12 atoms, 500 k-points, spin-polarised): 9.0 min on 8 vCPUs (Intel Xeon).", "UppASD, classical Heisenberg Monte Carlo temperature scan with the model's ground state and spin waves (2 spins and 614 couplings per cell, supercells of some thousands of spins): 5.0 min on 2 vCPUs (AMD EPYC).", "Together these used 83 vCPU-minutes."]}}